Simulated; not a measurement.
{"formula": "DyP5", "space_group": "P2_1/m", "property": "phonon spectrum", "method": {"name": "harmonic phonons by finite displacements in r²SCAN", "program": "Our DFT code for the forces and phonopy 4.13 for the interpolation, with our own scripts for the force constants and sums", "known_error": "In our tests of r²SCAN on insulators without moments, the highest optical frequency at Γ, without any longitudinal shift, was typically 1.3% from the measured one (91 crystals) and the entropy at 298 K 1.2% (62), with nine in ten within about 6 and 4%, but one soft polar mode was 30% too low."}, "notes": ["The force constants are from frozen waves at 8 distinct wavevectors, on a superlattice that is at least 9 Å across.", "The LO–TO splitting is from Born charges and ε∞ found by perturbation theory in our DFT code with r²SCAN.", "On a superlattice under 10 Å across the displacements may be off by 5% or more, since it has few of the long waves on which they rest.", "The sums over the modes are given whether or not the crystal survives to each temperature, and leave out anharmonicity and thermal expansion.", "The sums also lack the part of the 4f electrons that are held in the core.", "An instability between the calculated wavevectors could be missed, as could a weak one to a uniform strain.", "The Debye temperature is that of a Debye spectrum with the same mean frequency, and can lie far from the usual one, which rests on the sound waves.", "The dispersion's lines are in the reciprocal axes of the conventional cell, and run from Γ up to the wave that doubles the primitive cell. A point with * is interpolated, which is least sure for the lowest branches, and can make a real mode imaginary. At ζ = 0 the longitudinal modes have their shift for that direction. On a superlattice under 10 Å across, a low mode with * can be off by half or more, as one was in our test of HfVGe.", "Wavevectors q are in the reciprocal axes of the conventional cell.", "Our tests of these vibrations against measurement had no crystal with a partly filled 4f shell in the core.", "The remaining notes are on the crystal's structure and ground state.", "Dy is calculated as trivalent, with its 4f electrons held in the core, so their moment and levels are left out. Its PAW file is pslibrary's, regenerated with an added f projector that was set by agreement with VASP."], "caution": "The crystal's structure or ground state is in some doubt; see the notes after the results.", "structure": {"cell": {"a": 4.958, "b": 9.404, "c": 5.356, "beta": 102.34}, "sites": [["Dy", "2e", 0.0034, 0.25, 0.3476], ["P", "2e", 0.2795, 0.25, 0.8942], ["P", "4f", 0.2875, 0.529, 0.4035], ["P", "4f", 0.3845, 0.5921, 0.045]], "relaxed_in": "r²SCAN", "starting_structure": "a calculated one from the Materials Project"}, "values": {"has_imaginary_modes": false, "highest_frequency_cm-1": 507, "optical_frequencies_at_gamma_cm-1": [79, 91, 114, 120, 128, 129, 146, 148, 148, 181, 207, 207, 220, 223, 226, 257, 260, 274, 276, 293, 303, 404, 423, 435, 441, 442, 447, 467, 474, 476, 478, 483, 507], "frequencies_at_zone_boundary_cm-1": {"q = (0, 1/2, 0)": [51, 51, 57, 57, 91, 91, 124, 124, 138, 138, 170, 170, 182, 182, 213, 213, 241, 241, 247, 247, 274, 274, 298, 298, 417, 417, 437, 437, 444, 444, 471, 471, 477, 477, 493, 493], "q = (0, 0, 1/2)": [71, 79, 87, 90, 114, 117, 124, 130, 132, 136, 148, 173, 184, 188, 192, 219, 238, 245, 250, 250, 281, 285, 292, 298, 406, 419, 430, 444, 446, 447, 465, 476, 476, 482, 482, 494], "q = (1/2, 0, 0)": [71, 72, 82, 87, 92, 102, 110, 112, 115, 150, 153, 166, 170, 197, 201, 209, 214, 229, 259, 268, 279, 281, 284, 314, 401, 424, 434, 439, 441, 450, 468, 477, 478, 483, 485, 505], "q = (1/2, 0, 1/2)": [73, 80, 81, 85, 94, 101, 113, 125, 147, 148, 158, 160, 188, 194, 197, 229, 230, 245, 255, 262, 265, 288, 291, 297, 407, 420, 432, 442, 442, 453, 468, 474, 476, 482, 483, 491], "q = (1/2, 1/2, 0)": [76, 76, 89, 89, 95, 95, 109, 109, 148, 148, 164, 164, 178, 178, 196, 196, 234, 234, 252, 252, 275, 275, 304, 304, 413, 413, 437, 437, 446, 446, 473, 473, 482, 482, 492, 492], "q = (0, 1/2, 1/2)": [76, 76, 92, 92, 117, 117, 128, 128, 139, 139, 157, 157, 193, 193, 205, 205, 238, 238, 252, 252, 276, 276, 295, 295, 415, 415, 438, 438, 445, 445, 472, 472, 480, 480, 484, 484], "q = (1/2, 1/2, 1/2)": [81, 81, 83, 83, 95, 95, 129, 129, 152, 152, 163, 163, 186, 186, 209, 209, 236, 236, 260, 260, 278, 278, 291, 291, 415, 415, 441, 441, 443, 443, 473, 473, 480, 480, 481, 481]}, "dispersion_cm-1": {"(ζ, 0, 0)": {"ζ = 0": [0, 0, 0, 79, 91, 114, 120, 129, 137, 148, 148, 153, 182, 207, 207, 220, 223, 226, 257, 260, 274, 276, 293, 303, 404, 423, 435, 441, 442, 447, 467, 474, 476, 480, 483, 507], "ζ = 1/4*": [51, 52, 73, 81, 93, 93, 114, 126, 128, 151, 153, 155, 172, 201, 206, 218, 219, 224, 260, 264, 272, 281, 288, 309, 403, 424, 435, 440, 441, 448, 467, 475, 476, 483, 483, 506], "ζ = 1/2": [71, 72, 82, 87, 92, 102, 110, 112, 115, 150, 153, 166, 170, 197, 201, 209, 214, 229, 259, 268, 279, 281, 284, 314, 401, 424, 434, 439, 441, 450, 468, 477, 478, 483, 485, 505]}, "(0, ζ, 0)": {"ζ = 0": [0, 0, 0, 79, 91, 114, 120, 128, 129, 146, 148, 148, 181, 207, 207, 220, 223, 239, 257, 260, 274, 276, 293, 303, 404, 426, 435, 441, 442, 447, 467, 474, 476, 478, 483, 507], "ζ = 1/4*": [26, 30, 53, 72, 78, 112, 121, 127, 129, 144, 150, 165, 180, 198, 210, 216, 229, 240, 252, 257, 274, 274, 295, 302, 408, 424, 435, 440, 442, 446, 468, 473, 476, 478, 486, 503], "ζ = 1/2": [51, 51, 57, 57, 91, 91, 124, 124, 138, 138, 170, 170, 182, 182, 213, 213, 241, 241, 247, 247, 274, 274, 298, 298, 417, 417, 437, 437, 444, 444, 471, 471, 477, 477, 493, 493]}, "(0, 0, ζ)": {"ζ = 0": [0, 0, 0, 79, 91, 114, 120, 128, 129, 147, 148, 148, 184, 207, 208, 220, 223, 226, 257, 260, 274, 279, 293, 303, 404, 423, 435, 441, 442, 447, 467, 474, 476, 481, 483, 507], "ζ = 1/4*": [49, 50, 76, 85, 99, 108, 127, 129, 135, 138, 150, 156, 183, 199, 199, 221, 229, 236, 254, 261, 272, 286, 289, 300, 405, 421, 432, 442, 445, 446, 468, 472, 477, 481, 483, 501], "ζ = 1/2": [71, 79, 87, 90, 114, 117, 124, 130, 132, 136, 148, 173, 184, 188, 192, 219, 238, 245, 250, 250, 281, 285, 292, 298, 406, 419, 430, 444, 446, 447, 465, 476, 476, 482, 482, 494]}}, "density_of_states": {"bin_width_cm-1": 40, "percent_of_modes": [0, 7, 11, 12, 9, 9, 11, 7, 0, 0, 10, 16, 7]}, "mean_frequency_cm-1": 270, "mean_frequency_by_element_cm-1": {"Dy": 105, "P": 304}, "debye_temperature_of_the_mean_frequency_K": 519, "widest_gap_cm-1": 87, "branch_groups": [{"branches": 24, "range_cm-1": [0, 314], "kinetic_energy_percent": {"P": 75, "Dy": 25}}, {"branches": 6, "range_cm-1": [401, 453], "kinetic_energy_percent": {"P": 100}}, {"branches": 6, "range_cm-1": [465, 507], "kinetic_energy_percent": {"P": 100}}], "zero_point_energy_meV_per_atom": 50.3, "vibrational_free_energy_meV_per_atom": {"50 K": 50, "100 K": 48, "200 K": 35, "298 K": 14, "600 K": -91, "1000 K": -288}, "vibrational_entropy_J_per_K_mol_atoms": {"50 K": 2.0, "100 K": 7.0, "200 K": 17.0, "298 K": 24.8, "600 K": 40.7, "1000 K": 53.1}, "isochoric_heat_capacity_J_per_K_mol_atoms": {"50 K": 4.4, "100 K": 10.5, "200 K": 18.0, "298 K": 21.1, "600 K": 23.9, "1000 K": 24.5}, "isochoric_specific_heat_at_298_K_J_per_g_K": 0.4, "mean_on_site_force_constant_N_per_m": {"Dy": 127, "P": 202}, "rms_displacement_along_one_axis_at_298_K_Å": {"Dy": 0.079, "P": 0.083}, "rms_displacement_along_one_axis_at_0_K_Å": {"Dy": 0.034, "P": 0.049}, "rms_displacement_by_axis_at_298_K_Å": {"Dy": {"a": 0.087, "b": 0.075, "c": 0.074}, "P": {"a": 0.086, "b": 0.081, "c": 0.081}}}, "ground_state": {"method": "r²SCAN", "program": "our DFT code", "energy_above_hull_meV_per_atom": 0, "magnetic_order_without_4f_moments": "none"}, "notes_on_the_results": {"notes": ["The optical frequencies at Γ are without the shift of the longitudinal modes, which takes none above the highest.", "The zone's boundary is listed only where a wave doubles the cell. The softest mode there has 58% of its kinetic energy on Dy and 42% on P.", "The remaining notes are on the crystal's structure and ground state.", "In r²SCAN, a gap as narrow as this crystal's is often half the real one, or less."]}, "run_times": {"this_property": ["Our DFT code, r²SCAN single point, 87 runs: from 12 s (12 atoms, 256 k-points) to 41 s (24 atoms, 128 k-points) on 16 vCPUs, summing to 39 min.", "Our DFT code, r²SCAN DFPT permittivity and Born charges with their ground state (12 atoms, 108 k-points, 192-point k-mesh for the field's response in a reduced basis, 1,320-point k-mesh for the sum of the electric susceptibility): 2.2 min on 16 vCPUs (AMD EPYC).", "phonopy, phonon spectrum and thermal properties from given force constants (12 atoms): 5 s on 4 vCPUs (Intel Xeon).", "phonopy, phonon density of states from given force constants (12 atoms): 3 s on 4 vCPUs (Intel Xeon).", "phonopy, phonon dispersion from given force constants (12 atoms): 1 s on 4 vCPUs (Intel Xeon).", "Together these used 11 vCPU-hours."]}}